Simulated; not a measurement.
{"formula": "RhAgZn2", "space_group": "P4/mmm", "property": "orbital make-up of the electronic states", "method": {"name": "r²SCAN, with Löwdin's projections of the states", "program": "our DFT code", "known_error": "In our tests on 61 crystals, our DFT code and VASP agreed within 0.05 eV on a centre and 1 point on a share nine times in ten, but another choice of orbitals often changes a share by 10 to 60% of itself, and typically moves a centre by 0.1 eV, or by 0.3 for an early metal's d and 0.7 for a metal's p."}, "notes": ["Our DFT code projects the states on free atoms' orbitals, made orthogonal by Löwdin's method, and our own script averages over energy, so counts and shares are approximate.", "A shell's centre is the mean energy of the middle 80% of its filled states, over all its element's atoms, and its marks are the means around their 10% and 90% points. Its count includes its share of the bonds, so a formally empty shell has one too.", "In our tests against measurement (in arXiv:1505.05245 and arXiv:2007.11150), r²SCAN put the d states of Zn and Cd 1.6 to 3.2 eV too high.", "Energies are from the Fermi level, and states are counted down to −12 eV, or −17 for Zn 3d. A shell may have gaps between its marks, so its centre is a mean and needn't be a level. Weight in a distant band can pull a mark far out, and the centre too.", "Densities of states are of both spins, and are converged to about 5%, except beside narrow peaks and in dips. Those at the Fermi level are averaged over about 0.1 eV, so beside a steep edge they take in its tail."], "caution": "Some of these results are doubtful; see the notes after them.", "values": {"filled_shells": {"Rh 4d": {"electrons_per_atom": 8.8, "centre_eV": -2.28, "lower_mark_eV": -4.8, "upper_mark_eV": -1.1}, "Ag 4d": {"electrons_per_atom": 9.8, "centre_eV": -5.66, "lower_mark_eV": -7.3, "upper_mark_eV": -4.1}, "Zn 3d": {"electrons_per_atom": 10.0, "centre_eV": -7.62, "lower_mark_eV": -8.0, "upper_mark_eV": -6.7}}, "states_at_the_fermi_level_per_eV_per_atom": 0.2, "mean_states_per_eV_per_atom_in_ranges_from_the_fermi_level": {"−1.5 to 0 eV": 0.39, "−0.3 to 0 eV": 0.21, "0 to 0.3 eV": 0.23, "0 to 1.5 eV": 0.33}, "shares_at_the_fermi_level_percent": {"Rh 4d": 39, "Ag 4d": 2, "Zn 3d": 1, "the rest": 57}, "states_at_the_fermi_level_per_eV_per_atom_of_its_element": {"Rh 4d": 0.32, "Ag 4d": 0.019, "Zn 3d": 0.005}}, "structure": {"cell": {"a": 4.051, "c": 3.465}, "sites": [["Rh", "1a", 0, 0, 0], ["Ag", "1c", 0.5, 0.5, 0], ["Zn", "2e", 0, 0.5, 0.5]], "relaxed_in": "r²SCAN", "starting_structure": "a calculated one from the Alexandria database"}, "ground_state": {"method": "r²SCAN", "program": "our DFT code", "energy_above_hull_meV_per_atom": 41, "magnetic_order": "none"}, "notes_on_the_results": {"notes": ["Within 1.5 eV of the Fermi level the density of states, per eV and atom and averaged over about 0.1 eV, is highest (0.69) at −1.45 eV. Within 1.5 eV of the Fermi level it is lowest (0.20) at the Fermi level.", "The rest of the states lies in shells that aren't named, such as most elements' outer s, or in no orbital, as between the atoms. At the Fermi level it is so large that the named shells are a poor description. Most metals' empty p shells aren't projected on, so their neighbours' counts and shares take in part of that weight."]}, "run_times": {"this_property": ["Our DFT code, r²SCAN single point with density of states (4 atoms, 810 k-points, 4,864-point k-mesh for the density of states): 22 s on 4 vCPUs (AMD EPYC)."]}}